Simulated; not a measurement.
{"formula": "Ca2Au2Pb", "space_group": "P4/mbm", "property": "orbital make-up of the electronic states", "method": {"name": "r²SCAN, with Löwdin's projections of the states", "program": "our DFT code", "known_error": "In our tests on 61 crystals, our DFT code and VASP agreed within 0.05 eV on a centre and 1 point on a share nine times in ten, but another choice of orbitals often changes a share by 10 to 60% of itself, and typically moves a centre by 0.1 eV, or by 0.3 for an early metal's d and 0.7 for a metal's p."}, "notes": ["Our DFT code projects the states on free atoms' orbitals, made orthogonal by Löwdin's method, and our own script averages over energy, so counts and shares are approximate.", "A shell's centre is the mean energy of the middle 80% of its filled states, over all its element's atoms, and its marks are the means around their 10% and 90% points. Its count includes its share of the bonds, so a formally empty shell has one too.", "Energies are from the Fermi level, and states are counted down to −12 eV, or −17 for Pb 6s and Pb 6p. A shell may have gaps between its marks, so its centre is a mean and needn't be a level. Weight in a distant band can pull a mark far out, and the centre too.", "Densities of states are of both spins, and are converged to about 5%, except beside narrow peaks and in dips. Those at the Fermi level are averaged over about 0.1 eV, so beside a steep edge they take in its tail.", "The rest of the states lies in shells that aren't named, such as most elements' outer s, or in no orbital, as between the atoms. Most metals' empty p shells aren't projected on, so their neighbours' counts and shares take in part of that weight.", "The empty d shell of Ca is projected on for the shares, and not for the counts.", "The d shell of Ca is wide enough to take in part of the neighbours' states, so its weight at the Fermi level can be too high.", "These states are calculated without spin–orbit coupling, which would split Au 5d and Pb 6p."], "structure": {"cell": {"a": 8.086, "c": 3.808}, "sites": [["Ca", "4g", 0.1738, 0.6738, 0], ["Au", "4h", 0.3771, 0.8771, 0.5], ["Pb", "2b", 0, 0, 0.5]], "relaxed_in": "r²SCAN", "starting_structure": "a measured one from the Crystallography Open Database"}, "values": {"filled_shells": {"Au 5d": {"electrons_per_atom": 9.8, "centre_eV": -4.69, "lower_mark_eV": -5.5, "upper_mark_eV": -3.9}, "Pb 6s": {"electrons_per_atom": 1.8, "centre_eV": -8.52, "lower_mark_eV": -9.5, "upper_mark_eV": -3.8}, "Pb 6p": {"electrons_per_atom": 3.4, "centre_eV": -2.05, "lower_mark_eV": -5.1, "upper_mark_eV": -0.4}}, "states_at_the_fermi_level_per_eV_per_atom": 0.37, "mean_states_per_eV_per_atom_in_ranges_from_the_fermi_level": {"−1.5 to 0 eV": 0.41, "−0.3 to 0 eV": 0.44, "0 to 0.3 eV": 0.4, "0 to 1.5 eV": 0.44}, "shares_at_the_fermi_level_percent": {"Ca 3d": 30, "Pb 6p": 30, "Au 5d": 4, "Pb 6s": 2, "the rest": 34}, "states_at_the_fermi_level_per_eV_per_atom_of_its_element": {"Ca 3d": 0.28, "Au 5d": 0.039, "Pb 6s": 0.036, "Pb 6p": 0.56}}, "ground_state": {"method": "r²SCAN", "program": "our DFT code", "energy_above_hull_meV_per_atom": 0, "magnetic_order": "none"}, "notes_on_the_results": {"notes": ["Within 1.5 eV of the Fermi level the density of states, per eV and atom and averaged over about 0.1 eV, is highest (0.57) at the upper end of that range. Within 1.5 eV of the Fermi level it is lowest (0.27) at the lower end of that range."]}, "run_times": {"this_property": ["Our DFT code, r²SCAN single point with density of states, 2 runs (10 atoms, 225 k-points, 1,088-point k-mesh for the density of states): 17 to 21 s each on 16 vCPUs (AMD EPYC).", "Of these, the runs added for the analysis of the shells (methods run: r²SCAN) used 4.5 vCPU-minutes.", "Of these, the runs added for the analysis of the Fermi level (methods run: r²SCAN) used 5.6 vCPU-minutes.", "A calculation may also rest on runs that weren't added for it."]}}